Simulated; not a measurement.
{"step": "AlH(CH3)2* + ScI3* → AlH(CH3)2I* + ScI2*", "face": "Al₃Sc(111)", "about": "Part of a network of reactions for the thermal atomic layer deposition of Al3Sc on itself. The slab was cut from the crystal at rev-vdW-DF2's lattice (a = 4.094 Å), and is 7.3 Å thick, with its lowest 50% of atoms held and Al and Sc outermost. In rev-vdW-DF2 it had the lowest surface energy of 9 endings of 5 low-index faces that aren't polar, each in its smallest cell, at chemical potentials midway between those of the film's equilibria with its two neighbouring solids. In rev-vdW-DF2's tests of this slab with Cl, CO and an adatom, a finer k-mesh than the energies' moved an energy of adsorption by up to 0.03 eV (2.3%), a wider cell (where the site was the same) by 0.04 eV (2.8%), and more held layers by 0.11 eV (7.6%), where the percentages are of those energies' mean size.", "method": "Plane-wave PAW DFT in our DFT code. rev-vdW-DF2 made the structures and vibrations, from starts that learned potentials proposed, and r²SCAN+rVV10, optB88-vdW and RPBE are single points on those structures. optB88-vdW is close kin to rev-vdW-DF2, so their agreement shows little, and RPBE has no dispersion, so it binds large fragments too weakly. A star marks what is adsorbed. Each fragment is alone in its cell on a clean face, where a film that grows is crowded and rough. Energies are electronic, with no zero-point energy unless they say so. The slab is Al48Sc16, with its lowest 32 atoms held, in a cell of 1.16 nm² by 25 Å, with a dipole correction. Its k-mesh is 2×2 shifted for structures and 3×3 shifted for energies, which are extrapolated from a Gaussian smearing of 0.2 eV. Each energy had a search for lower electronic states. rev-vdW-DF2's also tested for a magnet, and the other methods have spin only where it found one. Wavenumbers are with the slab held still, so by the reduced mass the stretch of a bond to one of its atoms is too low, by up to about half where that atom is much the lighter. Reactants and products are each at their lowest found, and apart, from runs that aren't among those timed here. For a metal complex that any cycle doses, a whole silane, H2, O2, O3 and N2O, that is only among the forms in which it lands from the gas. Atoms count as bonded within 1.22 times the sum of their covalent radii plus 0.1 Å, and hollows of different stacking aren't told apart.", "search": "The learned potential PET-MAD began 36 scans and 80 guesses with the bonds half made, and refined the lowest, which it also tried at 24 other places. Another learned potential climbed from 32 copies of the lowest tops. DFT tried 1 of the lowest paths, and a lower one may exist. Moves between sites and conformers are taken to be faster than the step. One calculator jumped between all these structures, which is the likely cause of any warning on its trajectory's energy.", "known_errors": ["Against 15 barriers of small molecules on Ru, Rh, Ir and NiAl, derived from measurements (three are those of functionals that match molecular beams, one of them RPBE), the mean absolute error was 0.41 eV (46% of the mean size) in rev-vdW-DF2, 0.50 (55%) in r²SCAN+rVV10, 0.35 (39%) in optB88-vdW and 0.16 (18%) in RPBE. On average rev-vdW-DF2 put the 7 from the gas 0.56 eV (77%) too low, the 5 splittings on the surface 0.29 eV (31%) too low and the 3 recombinations 0.28 eV (22%) too high. In rev-vdW-DF2, 29 differences between them of over 0.2 eV (0.87 on average) were 58% off, and 86% had the right sign. So rev-vdW-DF2 missed our pass mark (0.2 eV and 25%, with differences under 50% off and 85% right in sign). RPBE met it. Trends between faces are barely tested. No measured case had a halogen, a precursor or a large ligand, or was on Mo or a silicide.", "In all 26 whole reactions that were checked against tabulated enthalpies (of metal halides, carbonyls and RuO₄), all four methods put the way from the gaseous precursor to the film too far uphill, by a mean 1.6 to 1.9 eV a molecule (47% to 57% of the mean size). Their spread doesn't show this error, and how it's shared among the steps is unknown.", "A random 162 steps were searched again on PET-MAD alone, about three times as hard and from another seed. In rev-vdW-DF2 its top was over 0.1 eV lower (about 14% of a typical barrier) in 24, and that much higher in 11. Only 10 of the lower ones were converged saddles that lead to the products, and those were at most 0.5 eV lower.", "As a test of the program alone, VASP made r²SCAN+rVV10 single points on the same structures for 1099 steps of smaller fragments without spin. Its barriers differed from our DFT code's by a mean 0.004 eV (0.6% of their mean size), and by at most 0.03."], "outcome": "The top is a saddle that was converged on DFT's forces, with a negative curvature along its mode. DFT relaxations from its two sides gave the structures before and after it. Those could stop at 0.05 eV/Å, so either may be a shelf and no true minimum. It's the highest point of a path of several stages, not all of which DFT followed.", "top_above_the_reactants_eV": {"rev-vdW-DF2": 0.78, "r²SCAN+rVV10": 0.81, "optB88-vdW": 0.72, "RPBE": 0.9, "range": "0.18 eV, 22% of their mean size (0.09 eV without RPBE)"}, "reaction_energy_eV": {"rev-vdW-DF2": 0.94, "r²SCAN+rVV10": 1.01, "optB88-vdW": 0.89, "RPBE": 0.82, "range": "0.19 eV, 21% of their mean size (0.12 eV without RPBE)", "signs": "agree"}, "rates": {"about": "By transition-state theory, at kT/h over the highest in free energy of the top and the two sides, with no tunnelling, diffusion or count of equivalent paths. Where two fragments meet, a constant is per site, and is to be multiplied by both coverages. The adsorbate's atoms vibrate harmonically on a rigid slab, with imaginary modes and those under 50 cm⁻¹ raised to that, which understates the entropy of what is loosely bound.", "°C": [200, 300, 400], "forward": {"rev-vdW-DF2_zero_point_change_to_the_top_eV": 0.02, "rev-vdW-DF2_prefactor_over_the_top_at_300_°C_per_s": "8.7e+11", "log10_rate_constant_per_s": {"rev-vdW-DF2": [2.9, 4.8, 5.9], "r²SCAN+rVV10": [2.1, 4.1, 5.5], "optB88-vdW": [3.4, 5.2, 6.4], "RPBE": [2.1, 3.8, 5.0], "range": [1.3, 1.4, 1.4], "range_without_RPBE": [1.3, 1.1, 0.9]}}, "backward": {"rev-vdW-DF2_zero_point_change_to_the_top_eV": 0.0, "rev-vdW-DF2_prefactor_over_the_top_at_300_°C_per_s": "6.8e+11", "log10_rate_constant_per_s": {"rev-vdW-DF2": [13.0, 13.1, 13.0], "r²SCAN+rVV10": [13.0, 13.1, 13.1], "optB88-vdW": [13.0, 13.1, 13.1], "RPBE": [10.9, 11.1, 11.2], "range": [2.1, 2.0, 1.9], "range_without_RPBE": [0.0, 0.0, 0.1]}}}, "in_rev-vdW-DF2": {"apart": {"AlH(CH3)2*": "Al to 2 Al and 1 Sc; C to 1 Sc; H to 1 Al and 1 Sc", "ScI3*": "Sc to 3 Al; I to 1 Sc (×3)", "AlH(CH3)2I*": "Al to 1 Sc; H to 1 Al and 1 Sc; I to 1 Sc", "ScI2*": "Sc to 3 Al; I to 1 Sc (×2)"}, "along_the_path": {"before": {"eV_against_the_top_on_the_structures_mesh": -0.37, "parting_Sc11–I13_Å": 2.94, "forming_Al1–I13_Å": 2.75, "bonded": "H to 1 Al and 1 Sc; Sc to 3 Al; I to 1 Sc (×3)"}, "top": {"eV_against_the_top_on_the_structures_mesh": 0.0, "parting_Sc11–I13_Å": 4.06, "forming_Al1–I13_Å": 2.66, "bonded": "Al to 1 Sc; H to 1 Al and 1 Sc; Sc to 3 Al; I to 1 Sc (×3)"}, "after": {"eV_against_the_top_on_the_structures_mesh": -0.04, "parting_Sc11–I13_Å": 4.98, "forming_Al1–I13_Å": 2.67, "bonded": "Al to 1 Sc; H to 1 Sc; Sc to 3 Al and 1 Sc; I to 1 Sc (×3)"}}, "at_the_top": {"bonds_to_the_slab_Å": {"Al1–Sc(s)": [3.29], "H10–Al(s)": [1.99], "H10–Sc(s)": [2.06], "Sc11–Al(s)": [2.84, 2.85, 2.97], "I12–Sc(s)": [3.04], "I13–Sc(s)": [3.14], "I14–Sc(s)": [2.97]}, "own_bonds_Å": {"Al1–C2": 1.95, "Al1–C6": 1.99, "Al1–H10": 1.75, "C6–Sc11": 2.76, "Sc11–I12": 2.81, "Al1–I13": 2.66, "Sc11–I14": 2.87}, "bader_charge_e": -0.68, "bader_charges_e": {"Al1": 2.21, "C2": -0.73, "C6": -0.72, "Sc11": 1.42, "I12": -0.63, "I13": -0.71, "I14": -0.62}, "work_function_eV": {"clean": 4.43, "with_it": 4.16}, "d_band_centre_of_the_bonded_atoms_when_clean_eV": 1.95, "largest_move_of_a_slab_atom_Å": 0.25, "wavenumbers_cm-1": "22i 23 29 31 49 57 66 72 78 80 86 106 120 127 143 175 186 207 220 237 326 460 522 565 639 666 684 708 884 1119 1180 1364 1394 1396 1408 1441 2808 2900 2931 2987 3001 3011", "structure_Å": "Al1 0.00 0.00 3.03; C2 -1.01 -1.43 3.89; H3 -2.05 -1.46 3.52; H4 -1.04 -1.30 4.98; H5 -0.56 -2.42 3.69; C6 1.80 0.65 3.58; H7 2.50 0.61 2.71; H8 2.30 0.03 4.34; H9 1.75 1.66 4.04; H10 0.07 -0.30 1.31; Sc11 2.58 2.84 2.10; I12 2.21 5.48 3.01; I13 -1.37 2.27 2.84; I14 5.22 2.03 2.87; Sc(s) -0.55 1.18 0.01; Al(s) 0.99 -1.32 -0.12; Al(s) 2.37 1.17 -0.19; Al(s) 0.86 3.70 -0.17; Al(s) 3.89 3.78 -0.24; Sc(s) 2.34 6.15 0.05; Sc(s) 5.22 1.25 0.00"}}, "notes": ["In rev-vdW-DF2, r²SCAN+rVV10, optB88-vdW the top lies below the reactants or the products, so the barrier is only the rise to the higher of those."], "run_times": ["a search for a fragment's poses with the learned potential PET-MAD (74 atoms): 1,032 s on 16 vCPUs (AMD EPYC).", "a search for a step's saddles with the learned potential PET-MAD (78 atoms): 3,838 s on 16 vCPUs (AMD EPYC).", "rev-vdW-DF2 search for a saddle and its ends in our DFT code, with the learned potential PET-MAD choosing the steps (78 atoms): 456 s on 16 vCPUs (AMD EPYC).", "rev-vdW-DF2 relaxation of a slab in our DFT code (64 atoms): 17 s on 16 vCPUs (AMD EPYC).", "rev-vdW-DF2 single point on a slab in our DFT code, with a search for lower electronic states, 3 runs (64 to 78 atoms): 14 to 206 s each on 16 vCPUs (AMD EPYC).", "r²SCAN+rVV10 single point on a slab in our DFT code, with a search for lower electronic states, 2 runs (64 to 78 atoms): 59 to 130 s each on 16 vCPUs (AMD EPYC).", "optB88-vdW single point on a slab in our DFT code, with a search for lower electronic states, 2 runs (64 to 78 atoms): 23 to 48 s each on 16 vCPUs (AMD EPYC).", "RPBE single point on a slab in our DFT code, with a search for lower electronic states, 2 runs (64 to 78 atoms): 12 to 39 s each on 16 vCPUs (AMD EPYC).", "searches for saddles and their ends with a learned potential, and not DFT (78 atoms): 33 s on one shared H100.", "rev-vdW-DF2 force constants of an adsorbate by finite differences in our DFT code, 3 runs (78 atoms): 260 to 536 s each on 16 vCPUs (AMD EPYC)."]}